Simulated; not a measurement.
{"formula": "Mg2Ga2SeS4", "space_group": "P-3m1", "property": "point defect", "of": {"defect": "Si on Ga's site"}, "method": {"name": "DD-RSH-CAM supercell at one k-point, with the atoms held where r²SCAN+rVV10 left them after a search in PBEsol, and corrected for its size", "program": "VASP 6.6.1, with our DFT code for the band gap and the permittivities, and pydefect 0.10.1 for the correction", "known_error": "Seventeen donors' levels were 0.19 eV from measured ones on average, but the six deeper than 0.1 eV were 0.4 off and the worst 1.7."}, "notes": ["Charges from +1 to −1 were calculated, in a supercell of 63 atoms whose images lie 9.9 Å apart. There, at one mean-value k-point, away from Γ, VASP relaxed twelve defect structures with PBEsol, and then, with r²SCAN+rVV10, the best at each charge that the defect held. A relaxation stops, often at its first step in the second functional, once it is predicted to gain under 4 meV more in the first or 8 meV in the second, and that gain is counted. One that runs out of steps may have up to 50 meV left. The size correction (after Kumagai and Oba) uses a static permittivity of 7.3 to 10.8 by axis.", "VASP then ran DD-RSH-CAM on four of the defect's structures and on the perfect cell, with the atoms held. Those are the states that were stable in r²SCAN or might become so, and the hybrid hasn't tested any other charge. The valence-band top is the perfect cell's highest level, moved by r²SCAN's step from its k-point to the true top, and the gap of 1.9 eV is DD-RSH-CAM's by our DFT code. DD-RSH-CAM's share of exact exchange falls from 100% at short range to 18% at long range, which is the inverse of the crystal's electronic permittivity, and is half way between at 0.4 Å.", "Only the nearest neighbours are listed, so longer bonds may be left out."], "caution": "Some of these results are doubtful; see the notes after them.", "values": {"host_band_gap_eV": 1.87, "stable_charges": null, "transition_levels": [{"charges": "+1/-1", "above_valence_band_eV": null, "below_conduction_band_eV": null}]}, "structure": {"cell": {"a": 3.734, "c": 15.343}, "sites": [["Mg", "2d", "1/3", "2/3", 0.1056], ["Ga", "2d", "1/3", "2/3", 0.6661], ["Se", "1a", 0, 0, 0], ["S", "2d", "1/3", "2/3", 0.3971], ["S", "2d", "1/3", "2/3", 0.8084]], "relaxed_in": "r²SCAN+rVV10", "starting_structure": "a calculated one, made by putting other elements into a structure from the Materials Project or the Crystallography Open Database and relaxing it with the learned potential PET-OMat"}, "ground_state": {"method": "r²SCAN+rVV10", "program": "our DFT code", "energy_above_hull_meV_per_atom": 42, "magnetic_order": "none"}, "notes_on_the_results": {"notes": ["As the Fermi level rises through the gap, the defect's charge seems to go from +1 to −1. (+1/−1) isn't settled: at a charge of 0, the study in r²SCAN, with self-interaction taken out, traps its electron, and the hybrid binds it less than that study does, and by under 0.6 eV if at all, on a structure from that study. Whatever that state's energy, the charges +1 and −1 cross 1.63 eV above the valence-band top and 0.24 eV below the conduction-band bottom, so the donor level is at least that deep. The charge of −1 may not be stable at all, since the state at a charge of 0 may lie lower.", "Counting from the valence-band top, the study from r²SCAN+rVV10's energies, in HSE06's gap of 1.3 eV, has (+1/0) at 1.00 eV. That puts (+1/0) 0.34 eV below HSE06's conduction-band bottom. That study's energy at a charge of 0 isn't plain r²SCAN's, whose self-interaction tends to spread a carrier. The trapped electron's energy is taken from its orbital, as calculated in the same structure without that carrier. Not all of that study's levels are settled.", "At a charge of +1, it has 4 S at 2.04 to 2.22 Å, where Ga had 4 S at 2.18 to 2.36 Å. At a charge of −1, it has 3 S at 2.10 to 2.38 Å, where Ga had 4 S at 2.18 to 2.36 Å (of which 1 S is now 3.83 Å away), and lies 1.4 Å off the site.", "With self-interaction taken out, the study in r²SCAN traps an electron 0.34 eV from the conduction-band bottom, at a charge of 0. Methods can differ by half an eV or more on such a carrier, even on one structure.", "These further numbers aren't settled. A state at a charge of 0 isn't counted, since a carrier is bound less than in r²SCAN with its self-interaction taken out. If it is counted, then by DD-RSH-CAM's own states, at +1, 0 and −1, the metastable (+1/0) lies 0.11 eV below the conduction-band bottom.", "No starting structure put a second electron into the first one's distortion, so a state with two may lie lower than any here, which would deepen its level or add one.", "The remaining notes are on the crystal's structure and ground state.", "At its size, the gap in r²SCAN+rVV10 is typically 20 to 40% too narrow, by our tests, and can be under half the real one."]}, "run_times": {"this_property": ["Our DFT code, r²SCAN DFPT permittivity and Born charges with their ground state (9 atoms, 144 k-points, 432-point k-mesh for the density and further k-points of its own for the field's response): 70 s on 4 vCPUs (AMD EPYC 9R45).", "Our DFT code, RPA@r²SCAN dielectric matrix at one q-point with its ground state (9 atoms, 9 k-points, 773 empty bands, 150 eV screening cutoff): 56 s on 16 vCPUs (Intel Xeon).", "Our DFT code, DD-RSH-CAM single point (9 atoms, 98 k-points): 34 s on 16 vCPUs (Intel Xeon).", "Our DFT code, r²SCAN single point (9 atoms, 72 k-points): 4 s on 4 vCPUs (Intel Xeon 6975P-C).", "Our DFT code, r²SCAN single point (9 atoms, 300 k-points): 3 s on 16 vCPUs (AMD EPYC).", "Our DFT code, r²SCAN single point with band energies, 3 runs (9 atoms, 144 k-points): from 10 s (bands at 4 k-points) to 38 s (bands at 95 k-points) on 4 vCPUs, summing to 61 s.", "Our DFT code, HSE06 single point (9 atoms, 98 k-points): 23 s on 16 vCPUs (Intel Xeon).", "Our DFT code, r²SCAN DFPT Γ-point phonons, permittivity and Born charges with their ground state (9 atoms, 144 k-points, 432-point k-mesh for the density and further k-points of its own for the field's response): 3.1 min on 4 vCPUs (Intel Xeon 6975P-C).", "pydefect, finite-size charge corrections, 23 runs: 2 to 3 s each on 4 vCPUs, summing to 51 s.", "Its runs, timed or not, include those on the perfect crystal, and the semilocal search for the defect's structures."]}}